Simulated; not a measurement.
{"material": "amorphous Si₄₆B₃₀P₂₄ oxide", "nominal_atomic_percent": {"B": 10.1, "O": 66.33, "P": 8.08, "Si": 15.49}, "how_its_cells_were_made": "The learned potential PET-MAD-S 1.6 cooled 6 melts of about 99 atoms (starting temperature 4200 to 4500 K) at 120 K/ps, with its pressure corrected to DFT's, to 45% of their starting temperature, and then to 300 K in a few ps. VASP, in r²SCAN+rVV10 without spin, then relaxed each glass's atoms and volume at 0 K. Springs kept the hot anions from pairing. So fast a quench leaves more disorder than a real glass has, and the composition may really crystallise or unmix.", "cell": "Number 5 of 6. One cell's values scatter about the glass's.", "atoms_in_the_cell": {"B": 10, "O": 67, "P": 8, "Si": 16}, "structure": {"method": "A learned potential's quench, last relaxed in r²SCAN+rVV10 by our DFT code.", "cubic_cell_side_angstrom": 11.203, "positions_angstrom": {"B": [[8.81, 3.0, 6.33], [2.17, 4.4, 8.25], [5.31, 3.22, 0.69], [4.52, 1.41, 2.17], [9.8, 8.24, 2.59], [4.51, 7.98, 0.96], [6.85, 10.65, 3.38], [10.1, 5.28, 0.05], [3.71, 1.03, 5.56], [2.85, 6.24, 1.86]], "O": [[3.9, 6.76, 1.27], [4.9, 1.9, 3.38], [9.7, 10.62, 8.91], [8.07, 10.31, 10.88], [2.03, 2.55, 2.68], [3.85, 8.9, 3.88], [0.67, 0.75, 8.9], [7.11, 0.62, 4.02], [10.28, 6.97, 2.73], [8.62, 4.1, 5.47], [4.21, 0.06, 2.03], [5.84, 3.21, 8.6], [6.94, 5.92, 0.12], [8.25, 3.03, 7.55], [5.51, 8.27, 2.12], [3.18, 2.21, 5.96], [11.0, 0.15, 4.59], [3.44, 4.24, 8.67], [0.83, 10.44, 2.23], [7.57, 1.13, 9.19], [1.2, 4.88, 9.13], [9.45, 1.91, 5.85], [6.5, 2.98, 5.14], [7.29, 9.91, 8.32], [4.86, 10.93, 10.75], [0.0, 5.88, 0.54], [0.43, 8.05, 6.64], [0.19, 1.48, 0.97], [10.47, 5.17, 7.41], [7.09, 7.56, 9.37], [1.39, 9.28, 4.43], [3.6, 9.13, 0.89], [1.81, 4.16, 6.98], [2.41, 4.3, 4.47], [7.19, 4.89, 3.52], [7.88, 3.57, 10.08], [9.13, 4.79, 0.85], [8.85, 2.31, 0.89], [0.03, 10.43, 10.88], [1.7, 6.91, 2.18], [10.08, 2.17, 3.24], [2.95, 0.08, 4.94], [5.36, 5.87, 9.3], [4.32, 6.79, 6.62], [5.07, 0.84, 5.72], [10.1, 9.15, 3.56], [0.06, 7.07, 8.99], [7.12, 10.4, 2.1], [0.71, 9.42, 8.78], [0.62, 2.57, 5.25], [2.94, 4.86, 2.13], [6.43, 5.28, 5.92], [5.28, 7.84, 10.94], [9.49, 0.01, 1.8], [6.58, 3.38, 1.18], [9.03, 8.63, 1.52], [6.75, 7.81, 6.76], [2.44, 0.04, 0.3], [2.37, 7.66, 8.3], [10.03, 5.13, 9.87], [4.5, 2.21, 1.1], [6.2, 9.65, 4.13], [0.55, 4.67, 2.84], [5.66, 7.27, 4.4], [4.78, 3.98, 10.91], [4.88, 8.69, 8.33], [3.23, 9.19, 6.39]], "P": [[5.3, 8.51, 3.57], [1.98, 3.98, 2.99], [11.0, 5.49, 8.72], [7.21, 4.37, 4.87], [11.2, 10.74, 9.33], [0.85, 8.05, 8.03], [3.87, 10.63, 0.58], [6.19, 6.73, 10.37]], "Si": [[5.93, 1.59, 4.57], [8.12, 10.83, 9.36], [7.37, 2.7, 8.84], [3.7, 8.07, 7.44], [4.88, 4.28, 9.36], [8.45, 10.13, 1.22], [0.21, 10.09, 3.69], [2.83, 9.68, 4.93], [5.81, 6.77, 5.96], [0.91, 0.04, 0.84], [10.59, 1.71, 4.7], [6.5, 8.53, 8.2], [0.28, 6.13, 2.12], [1.99, 3.26, 5.68], [8.01, 3.66, 0.48], [9.95, 1.57, 1.74]]}}, "density": {"method": "The volume that VASP's r²SCAN+rVV10 gave after the learned potential's quench.", "known_error": "It was 4% from the measured density (root mean square) in 45 oxide glasses and dense films.", "g_per_cm3": 2.22}, "thermal_conductivity": {"method": "Calculated by the harmonic theory of Allen and Feldman, in r²SCAN+rVV10 without spin, by our plane-wave PAW DFT code. That relaxed the cell's atoms again at its volume, to 0.003 eV/Å, and found its force constants by perturbation theory, at 500 eV and Γ. They were interpolated to 4×4×4 wavevectors, with the long-ranged forces of the Born charges. A mode's diffusivity sums its couplings to the others by the heat flux, and we gave that sum's delta function a Gaussian's standard deviation of 1.6 meV, which is four spacings of the lower half of the modes. The modes have Bose–Einstein statistics, and the structure is frozen at every temperature. Anharmonicity, the long free paths of sound waves, any electrons' heat and a film's interfaces are left out.", "known_error": "It usually reads low, and it failed its check on films. For about 55 bulk oxide glasses at room temperature, it gave a median 0.8 of the measured value, and 0.65 to 1.1 for eight in ten. About a quarter of those were measured as diffusivities, which we multiplied by our own heat capacities. For 19 oxide and nitride films the median was 0.8 too, but that range was 0.5 to 1.6, and it predicted the changes between one laboratory's films no better than assuming none. In–Zn and In–Ga–Zn oxides read 0.45 to 0.75, and no oxide of Hf or Zr could be checked. Other temperatures are nearly unchecked, and the cold values can be much lower still, as Si₃N₄'s was at 100 K.", "cautions": ["Some of these results are doubtful; see the notes after them."], "at_300_k_w_per_m_k": 0.729, "along_x_y_and_z_at_300_k_w_per_m_k": [0.719, 0.753, 0.715], "by_temperature_w_per_m_k": {"100 K": 0.365, "150 K": 0.5, "200 K": 0.598, "250 K": 0.672, "300 K": 0.729, "400 K": 0.811, "500 K": 0.865, "600 K": 0.901}, "notes_on_the_results": {"cautions": ["In this cell, some interpolated modes away from Γ are imaginary, and are left out."]}}, "dielectric_response": {"method": "Perturbation theory in r²SCAN+rVV10 by our DFT code, on a shifted 2×2×2 mesh, with the ions' part from the harmonic modes at Γ. One soft mode can dominate that part in a cell.", "known_error": "These weren't themselves checked against measurements. In 356 oxide cells both constants were a median 2% above those of a method in VASP, whose static constant erred by about 25% against measured oxides. That one was 1.6 to 1.8 times too high for five of nine films with much La or Zr, and only 0.4 to 0.6 of the four highest measured constants, those of Nb₂O₅, SrTa₂O₆, LaLuO₃ and a bismuth borate.", "electronic_dielectric_constant": 2.19, "static_dielectric_constant": 4.02, "mean_born_charges_e": {"B": 2.32, "O": -1.55, "P": 3.4, "Si": 3.34}}, "run_times": ["r²SCAN+rVV10 relaxation, perturbation theory with a field and Allen–Feldman sums in our DFT code (101 atoms): 470 s on 16 vCPUs (AMD EPYC)."]}